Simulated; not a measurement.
{"formula": "Pd4Cu2Ag3", "space_group": "C2/m", "property": "orbital make-up of the electronic states", "method": {"name": "r²SCAN, with Löwdin's projections of the states", "program": "our DFT code", "known_error": "In our tests on 61 crystals, our DFT code and VASP agreed within 0.05 eV on a centre and 1 point on a share nine times in ten, but another choice of orbitals often changes a share by 10 to 60% of itself, and typically moves a centre by 0.1 eV, or by 0.3 for an early metal's d and 0.7 for a metal's p."}, "notes": ["Our DFT code projects the states on free atoms' orbitals, made orthogonal by Löwdin's method, and our own script averages over energy, so counts and shares are approximate.", "A shell's centre is the mean energy of the middle 80% of its filled states, over all its element's atoms, and its marks are the means around their 10% and 90% points. Its count includes its share of the bonds, so a formally empty shell has one too.", "Energies are from the Fermi level, and states are counted down to −12 eV. A shell may have gaps between its marks, so its centre is a mean and needn't be a level. Weight in a distant band can pull a mark far out, and the centre too.", "Densities of states are of both spins, and are converged to about 5%, except beside narrow peaks and in dips. Those at the Fermi level are averaged over about 0.1 eV, so beside a steep edge they take in its tail.", "The rest of the states lies in shells that aren't named, such as most elements' outer s, or in no orbital, as between the atoms. Most metals' empty p shells aren't projected on, so their neighbours' counts and shares take in part of that weight."], "structure": {"cell": {"a": 8.621, "b": 3.938, "c": 8.286, "beta": 106.84}, "sites": [["Pd", "4i", 0.0008, 0, 0.6712], ["Pd", "4i", 0.333, 0, 0.1112], ["Cu", "4i", 0.3343, 0, 0.7835], ["Ag", "2a", 0, 0, 0], ["Ag", "4i", 0.3313, 0, 0.4423]], "relaxed_in": "r²SCAN", "starting_structure": "a calculated one from the Alexandria database"}, "values": {"filled_shells": {"Pd 4d": {"electrons_per_atom": 9.5, "centre_eV": -2.19, "lower_mark_eV": -4.5, "upper_mark_eV": -0.6}, "Cu 3d": {"electrons_per_atom": 9.8, "centre_eV": -1.98, "lower_mark_eV": -3.4, "upper_mark_eV": -0.9}, "Ag 4d": {"electrons_per_atom": 9.8, "centre_eV": -4.47, "lower_mark_eV": -5.6, "upper_mark_eV": -2.1}}, "states_at_the_fermi_level_per_eV_per_atom": 0.44, "mean_states_per_eV_per_atom_in_ranges_from_the_fermi_level": {"−1.5 to 0 eV": 1.66, "−0.3 to 0 eV": 0.49, "0 to 0.3 eV": 0.29, "0 to 1.5 eV": 0.26}, "shares_at_the_fermi_level_percent": {"Pd 4d": 59, "Cu 3d": 8, "Ag 4d": 5, "the rest": 28}, "states_at_the_fermi_level_per_eV_per_atom_of_its_element": {"Pd 4d": 0.58, "Cu 3d": 0.15, "Ag 4d": 0.064}}, "ground_state": {"method": "r²SCAN", "program": "our DFT code", "energy_above_hull_meV_per_atom": 54, "magnetic_order": "none"}, "notes_on_the_results": {"notes": ["Within 1.5 eV of the Fermi level the density of states, per eV and atom and averaged over about 0.1 eV, is highest (2.57) at −1.40 eV. Within 1.5 eV of the Fermi level it is lowest (0.21) at +0.50 eV."]}, "run_times": {"this_property": ["Our DFT code, r²SCAN single point with density of states (9 atoms, 500 k-points, 3,249-point k-mesh for the density of states): 49 s on 16 vCPUs (AMD EPYC)."]}}